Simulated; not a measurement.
{"formula": "YTaON2", "space_group": "Pnma", "property": "Bader charges", "method": {"name": "r²SCAN, with Bader's analysis of the density", "program": "our DFT code", "known_error": "In our tests on over 100 crystals, our DFT code's and VASP's mean charges of an element differed by 0.01 e in the median, and by about 0.3 e at most, in perchlorates, where our DFT code's match a calculation with all the electrons."}, "notes": ["A Bader charge is not an oxidation state: in a salt it's usually smaller, and in an alloy it also counts how the atoms share the space.", "Our own script averages the atoms' charges, and gives any maximum of the density on a bond between two like atoms of a non-metal or metalloid to those atoms.", "The values leave out spin–orbit coupling.", "The remaining notes are on the crystal's structure and ground state.", "The gap in r²SCAN is typically 20 to 30% too narrow, by our tests.", "With spin–orbit coupling a gap in r²SCAN is usually too narrow, so it needn't be nearer the real one than the gap without."], "structure": {"cell": {"a": 5.697, "b": 7.809, "c": 5.507}, "sites": [["Y", "4c", 0.0545, 0.25, 0.4768], ["Ta", "4a", 0, 0, 0], ["O", "4c", 0.4642, 0.25, 0.6137], ["N", "8d", 0.2087, 0.5588, 0.7078]], "relaxed_in": "r²SCAN", "starting_structure": "a calculated one from the Open Quantum Materials Database"}, "values": {"mean_charges_e": {"Y": 2.12, "Ta": 2.73, "O": -1.39, "N": -1.73}, "mean_basin_volumes_Å3": {"Y": 12.5, "Ta": 9.5, "O": 12.0, "N": 13.6}}, "ground_state": {"method": "r²SCAN", "program": "our DFT code", "energy_above_hull_meV_per_atom": 51, "magnetic_order": "none"}, "notes_on_the_results": {"notes": ["The remaining notes are on the crystal's structure and ground state.", "Another structure of this formula, one built by analogy with a form of LaTaON₂, in space group P1, lies 48 meV per atom below the crystal."]}, "run_times": {"this_property": ["Our DFT code, r²SCAN single point with Bader charges (20 atoms, 150 k-points): 54 s on 4 vCPUs (Intel Xeon)."]}}